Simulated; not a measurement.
{"formula": "Ca3Au3In", "space_group": "Pnma", "property": "plasma frequency and Fermi velocity", "method": {"name": "r²SCAN", "program": "The DFT code and BoltzTraP2 26.3.1", "known_error": "In our tests on 28 metals, its plasma frequencies missed the measured ones by 13% in the median and were mostly too high, most of all in the magnets Fe and FeSn, at 1.7 and 2.6 times the measured."}, "notes": ["BoltzTraP2 interpolated the bands from 1008 irreducible k-points. The sums over the Fermi surface are at 300 K, without spin–orbit coupling. The plasma frequency is Drude's, unscreened. All electrons are taken to have one mean free path λ, which isn't calculated. Correlations that make electrons heavier are left out."], "structure": {"cell": {"a": 16.658, "b": 4.577, "c": 8.961}, "sites": [["Ca", "4c", 0.0563, 0.25, 0.2495], ["Ca", "4c", 0.1333, 0.25, 0.8686], ["Ca", "4c", 0.3441, 0.25, 0.0245], ["Au", "4c", 0.0298, 0.25, 0.5845], ["Au", "4c", 0.2385, 0.25, 0.3254], ["Au", "4c", 0.452, 0.25, 0.532], ["In", "4c", 0.2923, 0.25, 0.6351]], "relaxed_in": "r²SCAN", "starting_structure": "a calculated one from the Materials Project"}, "values": {"plasma_frequency_eV": 3.11, "rms_fermi_velocity_1e5_m_per_s": 4.55, "resistivity_times_mean_free_path_1e-16_ohm_m2": 24.9, "lowest_plasma_frequency_eV": 2.08, "highest_plasma_frequency_eV": 4.22, "resistivity_times_mean_free_path_along_best_axis_1e-16_ohm_m2": 14.0, "resistivity_times_mean_free_path_along_worst_axis_1e-16_ohm_m2": 57.4}, "ground_state": {"method": "r²SCAN", "program": "dft", "energy_above_hull_meV_per_atom": 0, "magnetic_order": "none"}, "notes_on_the_results": {"notes": ["The plasma frequency is 4.22 eV along b, 2.64 along c and 2.08 along a, with a root mean square of 3.11. On their own k-mesh, these sums have 0.44 states per eV and atom at the Fermi level.", "The resistivity times λ is 14.0 × 10⁻¹⁶ Ω m² along b, 31.6 along c and 57.4 along a, with a harmonic mean of 24.9."]}, "run_times": {"this_property": ["r²SCAN single point with band energies, 10 runs (28 atoms, 72 k-points): from 43 s (bands at 32 k-points) to 3.2 min (bands at 504 k-points) on 16 vCPUs (AMD EPYC), summing to 22 min.", "BoltzTraP2, band interpolation and Boltzmann transport, 5 runs (28 atoms): from 3 s (13 bands, 32 irreducible k-points) to 9 s (14 bands, 1,008 irreducible k-points) on 4 vCPUs (AMD EPYC), summing to 24 s.", "Together these used 5.8 vCPU-hours."]}}